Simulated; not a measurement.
{"formula": "CrF5", "space_group": "Pnma", "property": "relaxed structure and formation energy", "method": {"name": "r²SCAN+U+rVV10 (U = 1 eV on Cr)", "program": "dft", "known_error": "On oxides and halides with a U in our tests, it missed measured formation enthalpies by 0.03 eV per atom and volumes by 2% on average; but in 131 F-rich crystals, r²SCAN+rVV10, mostly without a U, made every volume smaller than the measured one, by 6% on average. Its competing phases and elements may have used any of our builds. Put on one zero, their energies agreed within 0.13 meV per atom in nine of ten, but about one magnetic run in fifty ended in another state."}, "notes": ["A learned potential took the relaxation's first steps, and DFT finished it. No distortion of lower symmetry was looked for, except any that an order of spins or orbitals brings, so the crystal may be unstable against one.", "The hull is built from a list of measured and predicted phases of these elements, in the same method. Most of those were relaxed by a learned potential and then loosely by DFT, which in a few left the potential's cell as it was.", "The energies of the metals with a U, and of O₂, F₂ and Cl₂, each have a shift that is fitted to measured formation enthalpies.", "In our tests on fluorides of Cr and Co, the method favoured the metal's higher valence by about 0.2 eV per metal atom, which bears on the energy above the hull.", "A label such as F1 counts that element's sites, in the structure's order.", "The formation energy is relative to Cr's fitted energy and F₂'s fitted energy.", "In our tests on five chlorides and bromides, the gap in r²SCAN with a U was up to 1.5 eV too narrow. We have tested no fluoride, whose gap may be several eV too narrow.", "r²SCAN+U+rVV10 can choose the wrong magnetic order, or give one to a crystal that really has none."], "caution": "Some of these results are doubtful; see the notes after them.", "structure": {"cell": {"a": 5.31, "b": 7.984, "c": 7.598}, "sites": [["Cr", "4c", 0.2636, 0.25, 0.077], ["F", "4c", 0.0854, 0.25, 0.3012], ["F", "4c", 0.4272, 0.25, 0.8843], ["F", "4c", 0.4816, 0.25, 0.53], ["F", "8d", 0.2242, 0.5401, 0.614]], "relaxed_in": "r²SCAN+U+rVV10 (U = 1 eV on Cr)", "before_relaxation": {"source": "a guess, made by putting other elements into another crystal's structure, and relaxing or resizing it with learned potentials", "space_group": "Pnma", "cell": {"a": 5.408, "b": 8.703, "c": 8.04}, "sites": [["Cr", "4c", 0.2451, 0.25, 0.0847], ["F", "4c", 0.0586, 0.25, 0.291], ["F", "4c", 0.4198, 0.25, 0.9063], ["F", "4c", 0.4734, 0.25, 0.5252], ["F", "8d", 0.2405, 0.5561, 0.6174]]}}, "values": {"formation_energy_eV_per_atom": -2.272, "energy_above_hull_meV_per_atom": 15, "band_gap_eV": 1.06, "gap_is_direct": true, "least_direct_gap_eV": 1.06, "density_g_per_cm3": 3.03, "volume_Å3_per_atom": 13.42, "magnetic_order": "antiferromagnetic", "kind_of_order_is_decided_in_this_method": false, "net_moment_μB_per_formula_unit": 0.0, "dimensions_of_bonding": 1, "is_polar": false, "nearest_neighbours_Å": {"Cr–F": 1.7}, "neighbours": {"Cr": "6 F (4 at 1.70, 1 at 1.94 and 1 at 1.95 Å) [CrF₆ octahedron, uneven bonds, angles 83 to 97°]", "F1": "2 Cr at 1.94 and 1.95 Å (147° apart)", "F2": "1 Cr at 1.70 Å", "F3": "1 Cr at 1.70 Å", "F4": "1 Cr at 1.70 Å"}, "shortest_distances_of_other_pairs_Å": {"Cr–Cr": 3.74}, "lowest_mixture_of_other_formulas": [{"formula": "CrF6", "space_group": "R-3", "share_of_atoms": 0.583, "formation_energy_eV_per_atom": -2.011, "structure_is_from": "the Materials Project"}, {"formula": "CrF4", "space_group": "C2/c", "share_of_atoms": 0.417, "formation_energy_eV_per_atom": -2.605, "structure_is_from": "the Materials Project"}], "energy_above_that_mixture_meV_per_atom": -14}, "measured": ["Measured on CrF5 (Pbcm): formation enthalpy -1244 kJ/mol (give or take 0.021, at 298 K, from gas-phase and heterogeneous equilibria)."], "notes_on_the_results": {"notes": ["The lowest orders that were compared lie within 1 meV per magnetic atom of each other, so in this method the crystal would order only below about 10 K, if at all, unless other pairs of spins couple more strongly.", "Through its 6 F, Cr shares corners with 2 Cr (Cr–F–Cr 147°).", "The strongest bonds, judged by their lengths, form chains, and the shortest contact between those is F–F at 2.71 Å.", "The crystal lies 15 meV per atom above another structure of this formula, one from the Materials Project in space group Pbcm. That structure has a formation energy of −2.287 eV per atom and 12.8 Å³ per atom, and is listed with 24 atoms in its primitive cell. On its own mesh of k-points, that structure's gap is 1.1 eV in r²SCAN+U+rVV10 (a full calculation may find another magnetic order, and a gap that differs by about 1 eV). The Materials Project or the COD lists a sample in that space group.", "The magnetic order is undecided, since the lowest states are too close to rank with confidence.", "The gap depends on the order: in r²SCAN+U+rVV10 and on the same k-points, another state, with a net moment of 0.5 μB per formula unit, has a gap that is 0.07 eV narrower.", "Occupations of the d shells' natural orbitals, out of 1 for each spin, with U = 1 eV on Cr: Cr, majority 0.96, 0.41, 0.36 × 2, 0.35 and minority 0.36, 0.34, 0.29, 0.28, 0.21.", "The electrons with a U may settle in several states, and this is the lowest that a search found in this cell.", "The band gap is direct, at the zone-boundary point k = (0.5, 0, 0). The valence bands are as high at the zone-boundary point k = (0.5, 0.5, 0.5), to within 0.01 eV. Here k is in the reciprocal axes of the conventional cell."]}, "run_times": {"relaxation_and_ground_state": ["The learned potential PET-OMat, first guess at the structure, which DFT may not use (24 atoms): 11 s on 4 vCPUs (AMD EPYC).", "r²SCAN+U+rVV10 single point, 5 runs (24 atoms): from 27 s (60 k-points, light settings) to 52 s (24 k-points, spin-polarised) on 4 vCPUs (Intel Xeon), summing to 3.2 min.", "r²SCAN+U+rVV10 single point, 21 runs (spin-polarised): from 7 s (24 atoms, 64 k-points, light settings) to 41 s (48 atoms, 32 k-points, light settings) on 16 vCPUs, summing to 5.3 min.", "r²SCAN+U+rVV10 search for the lowest filling of the orbitals, 2 runs (24 atoms, 12 k-points, spin-polarised, light settings): 19 s to 13 min each on 4 vCPUs.", "r²SCAN+U+rVV10 relaxation, 7 runs (24 atoms, spin-polarised): from 9 s (24 k-points, 2 steps) to 53 s (128 k-points, 5 steps) on 16 vCPUs, summing to 3.4 min.", "r²SCAN+U+rVV10 single point with band energies, 2 runs (24 atoms, 128 k-points, spin-polarised): 52 s (bands at 55 k-points) and 58 s (bands at 36 k-points) on 16 vCPUs (Intel Xeon).", "Together these used 3.9 vCPU-hours."]}}